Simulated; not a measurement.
{"formula": "Ca5(HAsO4)2(AsO4)2·4H2O", "space_group": "C2/c", "property": "Bader charges", "method": {"name": "r²SCAN, with Bader's analysis of the density", "program": "our DFT code", "known_error": "In our tests on over 100 crystals, our DFT code's and VASP's mean charges of an element differed by 0.01 e in the median, and by about 0.3 e at most, in perchlorates, where our DFT code's match a calculation with all the electrons."}, "notes": ["Sites are numbered by element in the order of the structure's list, and are given only where an element's atoms differ by 0.05 e or more.", "A Bader charge is not an oxidation state: in a salt it's usually smaller, and in an alloy it also counts how the atoms share the space.", "Our own script averages the atoms' charges, and gives any maximum of the density on a bond between two like atoms of a non-metal or metalloid to those atoms.", "The remaining notes are on the crystal's structure and ground state.", "The gap in r²SCAN is typically 20 to 30% too narrow, by our tests."], "structure": {"cell": {"a": 18.682, "b": 9.743, "c": 10.197, "beta": 96.46}, "sites": [["Ca", "4e", 0, 0.1057, 0.25], ["Ca", "8f", 0.1748, 0.0317, 0.8607], ["Ca", "8f", 0.1819, 0.4177, 0.8154], ["H", "8f", 0.017, 0.292, 0.01], ["H", "8f", 0.0291, 0.4728, 0.8546], ["H", "8f", 0.0616, 0.4055, 0.2723], ["H", "8f", 0.2069, 0.3613, 0.5221], ["H", "8f", 0.2345, 0.1563, 0.5783], ["As", "8f", 0.0849, 0.1839, 0.5851], ["As", "8f", 0.1579, 0.2633, 0.1237], ["O", "8f", 0.0157, 0.3039, 0.5742], ["O", "8f", 0.0724, 0.4797, 0.3369], ["O", "8f", 0.0702, 0.2746, 0.1531], ["O", "8f", 0.0747, 0.0707, 0.7041], ["O", "8f", 0.0856, 0.1088, 0.4373], ["O", "8f", 0.1624, 0.2685, 0.6326], ["O", "8f", 0.1613, 0.2426, 0.9597], ["O", "8f", 0.1987, 0.1273, 0.2025], ["O", "8f", 0.2038, 0.4068, 0.1731], ["O", "8f", 0.241, 0.4116, 0.4718]], "relaxed_in": "r²SCAN", "starting_structure": "a measured one from the Crystallography Open Database"}, "values": {"mean_charges_e": {"Ca": 1.65, "H": 0.63, "As": 2.83, "O": -1.3}, "charges_of_unlike_sites_e": {"O1": -1.24, "O2": -1.28, "O3": -1.29, "O4": -1.3, "O5": -1.31, "O6": -1.3, "O7": -1.33, "O8": -1.32, "O9": -1.32, "O10": -1.3}, "mean_basin_volumes_Å3": {"Ca": 12.1, "H": 1.8, "As": 8.0, "O": 17.5}}, "ground_state": {"method": "r²SCAN", "program": "our DFT code", "energy_above_hull_meV_per_atom": 0, "magnetic_order": "none"}, "run_times": {"this_property": ["Our DFT code, r²SCAN single point with Bader charges (78 atoms, 48 k-points): 48 s on 16 vCPUs (Intel Xeon)."]}}